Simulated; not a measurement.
{"formula": "AgCl", "space_group": "Fm-3m", "property": "the elastic constants, and the bulk, shear and Young's moduli", "method": {"name": "small strains, starting from the crystal as relaxed in MS2", "program": "VASP 6.6.1", "run_in": "MS2", "as_run": ["VASP strained the relaxed crystal, in MS2."], "in_general": "The cell is strained slightly along each independent direction, its atoms are relaxed, and the elastic constants are read from the stresses, in the ground state's own method and magnetic order. The moduli are Hill's means for a dense polycrystal at 0 K. They say how a perfect crystal gives at first, and nothing of when it yields or breaks. Our DFT code, VASP or ABINIT gives the forces and stresses, and our own scripts fit the constants to them. Outside our DFT code they also relax the atoms, and they correct VASP's stress for its cutoff."}, "notes": ["VASP strained the relaxed crystal, in MS2."], "structure": {"cell": {"a": 5.536}, "sites": [["Ag", "4a", 0, 0, 0], ["Cl", "4b", 0.5, 0.5, 0.5]], "relaxed_in": "MS2", "starting_structure": "a measured one from the Crystallography Open Database"}, "values": {"bulk_modulus_in_GPa": 49, "shear_modulus_in_GPa": 7, "Young's_modulus_in_GPa": 20}, "notes_on_the_results": {"notes": ["Elastic constants in GPa (atoms relaxed under strains of about 1%): C₁₁ = 67.3, C₁₂ = 40.1, C₄₄ = 4.5.", "A polycrystal, by Hill's mean: bulk modulus 49.2 GPa, shear modulus 7.1 GPa, Young's modulus 20.4 GPa, Poisson's ratio 0.43."]}, "run_times": {"this_calculation": ["The learned potential PET-OMat, finite-difference Hessian to precondition DFT's relaxation, 2 runs (2 atoms): 1 s each on 4 vCPUs (AMD EPYC).", "VASP, MS2 relaxation in a fixed cell for the elastic constants, 2 runs (2 atoms, 432 k-points, 1 step): 35 to 37 s each on 4 vCPUs (AMD EPYC).", "Together these used 4.9 vCPU-minutes."]}}